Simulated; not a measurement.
{"formula": "Ga3AlP4", "space_group": "P-43m", "property": "a dopant's or impurity's charge states, levels and formation energy", "of": {"defect": "Mo on Al's site"}, "series": ["Guests on Al's site in Ga3AlP4 (P-43m)", "Mo on Al's site in different crystals"], "results": {"r²SCAN": {"method": {"name": "r²SCAN supercell at one k-point, searched from several starting structures in PBEsol, corrected for its size, and set against HSE06's band edges, with the energies of the states that are stable or nearly so from a larger supercell of 96 atoms", "program": "VASP 6.6.1 for the supercells and the alignment of the band edges, and our DFT code for the host's permittivities, gap in HSE06 and competing phases, with our own scripts for the search, the relaxations and the size correction", "known_error": "As it's run here, against 33 measured levels of 4d and 5d metals on a site (21 in Si or Ge), this method was 0.18 eV off on average, or 14% of the gap (35% at worst), and mostly too high, where guessing mid-gap is 26% off. Any that it didn't find in the gap (5) count as at its edge. That passed our mark. The tests of the method as it's run here weren't blind: the calculation, and our rules for which values count, were refined after results on those cases had been seen, though nothing was fitted to them. Formation energies were checked only for 8 interstitial 3d metals in Si, and were 0.43 eV (16%) from measured ones on average, and mostly too low.", "formation_energies": "They are VASP's, all shifted by under 0.01 eV, which is our DFT code's difference from it on single points at a charge of 0, each with its own elements. That is because VASP's PAW files here are lighter."}, "values": {"host_band_gap_in_HSE06_eV": 2.29, "stable_charges": [1, 0, -1], "transition_levels": [{"charges": "+1/0", "above_valence_band_eV": 1.1, "below_conduction_band_eV": 1.19}, {"charges": "0/-1", "above_valence_band_eV": 1.55, "below_conduction_band_eV": 0.74}], "formation_energy_with_fermi_level_at_valence_band_top_eV": {"+3": 2.63, "+2": 2.03, "+1": 1.68, "0": 2.78, "-1": 4.33, "-2": 6.91, "-3": 9.73}, "formation_energy_with_fermi_level_in_mid_gap_eV": 2.78, "growth_for_these_energies": {"favours_the_defect": "most", "chemical_potentials_from_elements_at_0_K_eV": {"Mo": -0.47, "Al": -0.55}, "in_equilibrium_with": ["solid MoP from the Materials Project", "solid AlP from the Materials Project"]}, "unpaired_electrons": {"+1": 2, "0": 1, "-1": 0}, "capture_of_a_carrier": {"charge_before": 1, "captures": "electron", "zero_phonon_line_eV": 1.19, "relaxation_energy_eV": 0.11, "mean_phonon_energy_meV": null, "huang_rhys_factor": null, "classical_barrier_to_nonradiative_capture_eV": null, "emission_peak_if_radiative_eV": 1.08, "emission_width_at_300_K_eV": 0.18}}, "bader_charges": {"method": "Bader's partition of r²SCAN's density in our DFT code, on VASP's structures and spins, in units of e. They are usually much smaller than formal charges.", "by_the_cell's_charge": {"+1": {"guest": 1.08, "atom_that_it_replaces": 2.21, "nearest_neighbours": [{"element": "P", "count": 4, "mean_charge": -0.88, "in_the_perfect_crystal": -1.24}]}, "0": {"guest": 0.95, "atom_that_it_replaces": 2.21, "nearest_neighbours": [{"element": "P", "count": 4, "mean_charge": -0.9, "in_the_perfect_crystal": -1.24}]}, "−1": {"guest": 0.81, "atom_that_it_replaces": 2.21, "nearest_neighbours": [{"element": "P", "count": 4, "mean_charge": -0.9, "in_the_perfect_crystal": -1.24}]}}}, "second_code": {"method": "Our DFT code repeated the stable states in r²SCAN as single points on VASP's structures and spins, with its own PAW files and its own energies of the elements. It then searched each for a lower electronic state, with the spin free and the atoms held. The structures, the band edges, any change in a larger supercell and any hydrogen-like estimate are taken from the first calculation, so those aren't checked.", "levels_above_valence_band": {"(+1/0)": {"VASP_eV": 1.1, "dft_eV": 1.1, "difference_as_percent_of_the_gap": 0.2}, "(0/−1)": {"VASP_eV": 1.55, "dft_eV": 1.56, "difference_as_percent_of_the_gap": 0.3}}, "formation_energy_from_the_elements_in_mid_gap": {"VASP_eV": 2.86, "dft_eV": 2.85, "difference_as_percent": -0.1}, "search_by_charge": {"+1": "It found no state more than 0.05 eV lower.", "0": "It found no state more than 0.05 eV lower.", "−1": "It found no state more than 0.05 eV lower."}}, "g0w0": {"method": "Our DFT code ran G₀W₀ from r²SCAN, without spin–orbit coupling, on the host's own cell, with a k-mesh of 3×3×3, and on the defect's closed shells, with the supercell's 48 sites and one k-point. A closed shell's quasiparticle gives the level with the atoms held, and our own code corrects that for the cell's size, taking its charge as a point. VASP's energy of the relaxation that follows is added where an electron leaves, and subtracted where one arrives. A level that takes several electrons at once is the mean of its steps. These levels weren't converged in the cell's size or checked against measurements, and a d or f level can depend strongly on the functional from which G₀W₀ starts.", "host's_gap_eV": 2.5, "levels": {"(0/−1)": {"r²SCAN's_level_as_percent_of_HSE06's_gap": 68, "G₀W₀'s_level_above_its_valence_band_eV": 1.73, "as_percent_of_its_gap": 69, "steps": [{"from_charge": -1, "to_charge": 0, "G₀W₀'s_level_with_the_atoms_held_eV": 1.71, "r²SCAN's_relaxation_energy_eV": 0.07, "change_in_a_larger_supercell_eV": -0.06}]}}}}, "HSE06": {"method": {"name": "HSE06 supercell at one k-point, with the atoms relaxed from where r²SCAN left them after a search in PBEsol, and also from where the other hybrid did, and corrected for its size, with r²SCAN's changes of energy in a larger supercell of 96 atoms", "program": "Our DFT code, after the semilocal runs in VASP 6.6.1, with our own scripts for the search, the relaxations and the size correction", "known_error": "As it's run here, against 33 measured levels of 4d and 5d metals on a site (21 in Si or Ge), this method was 0.12 eV off on average, or 10% of the gap (32% at worst), and mostly too high, where guessing mid-gap is 26% off. Any that it didn't find in the gap (6) count as at its edge. That passed our mark. The tests of the method as it's run here weren't blind: the calculation, and our rules for which values count, were refined after results on those cases had been seen, though nothing was fitted to them."}, "values": {"host_band_gap_eV": 2.29, "stable_charges": [1, 0, -1], "transition_levels": [{"charges": "+1/0", "above_valence_band_eV": 1.04, "below_conduction_band_eV": 1.25}, {"charges": "0/-1", "above_valence_band_eV": 1.59, "below_conduction_band_eV": 0.7}], "capture_of_a_carrier": {"charge_before": 1, "captures": "electron", "zero_phonon_line_eV": 1.25, "relaxation_energy_eV": 0.09, "mean_phonon_energy_meV": null, "huang_rhys_factor": null, "classical_barrier_to_nonradiative_capture_eV": null, "emission_peak_if_radiative_eV": 1.16, "emission_width_at_300_K_eV": 0.16}}}, "DD-RSH-CAM": {"method": {"name": "DD-RSH-CAM supercell at one k-point, with the atoms relaxed from where r²SCAN left them after a search in PBEsol, and corrected for its size, with r²SCAN's changes of energy in a larger supercell of 96 atoms", "program": "Our DFT code, after the semilocal runs in VASP 6.6.1, with our own scripts for the search, the relaxations and the size correction", "known_error": "As it's run here, against 31 measured levels of 4d and 5d metals on a site (21 in Si or Ge), this method was 0.17 eV off on average, or 13% of the gap (32% at worst), and mostly too high, where guessing mid-gap is 25% off. Any that it didn't find in the gap (6) count as at its edge. That passed our mark. It gave no value for 2 more. The tests of the method as it's run here weren't blind: the calculation, and our rules for which values count, were refined after results on those cases had been seen, though nothing was fitted to them."}, "values": {"host_band_gap_eV": 2.37, "stable_charges": [1, 0, -1], "transition_levels": [{"charges": "+1/0", "above_valence_band_eV": 1.18, "below_conduction_band_eV": 1.19}, {"charges": "0/-1", "above_valence_band_eV": 1.7, "below_conduction_band_eV": 0.68}], "capture_of_a_carrier": {"charge_before": 1, "captures": "electron", "zero_phonon_line_eV": 1.19, "relaxation_energy_eV": 0.11, "mean_phonon_energy_meV": null, "huang_rhys_factor": null, "classical_barrier_to_nonradiative_capture_eV": null, "emission_peak_if_radiative_eV": 1.08, "emission_width_at_300_K_eV": 0.18}}}}, "agreement": "The functionals r²SCAN, HSE06 and DD-RSH-CAM agree that this defect can turn positive (a donor level) or negative (an acceptor level), and that it is stable at a charge of +1, 0 and −1. A level counts here however deep it is, and needn't dope the crystal. Of the levels that can be compared, (+1/0) differs most: r²SCAN, HSE06 and DD-RSH-CAM put it 48%, 45% and 50% of the way up their gaps, and differ by 5% of the gap. These results aren't independent: the hybrids start from r²SCAN's structures and spins, or from each other's, and try no other charge, and r²SCAN takes HSE06's band edges.", "formation_energy_from_the_elements_in_mid_gap": {"about": "The guest comes from its element at 0 K, and any atom that it replaces returns to its own, so no compound limits their chemical potentials. The Fermi level is in the middle of HSE06's gap, and each method has its own lowest charge there. The elements have r²SCAN's structures and magnetic orders in each method, but for weak moments and moves worth under 0.05 eV, and any change that r²SCAN found in a larger supercell is added in each. Unless it's noted otherwise, the r²SCAN and rev-vdW-DF2 values are VASP's, shifted by our DFT code's difference from it on single points in r²SCAN. The HSE06 value comes from the same code and supercells as its levels, with no dispersion forces. The rev-vdW-DF2 value comes from single points in VASP on r²SCAN's structures and spins, at each charge within 0.5 eV of the lowest in r²SCAN. HSE06's and rev-vdW-DF2's formation energies haven't been checked against measurements. HSE06's value rests on elemental Mo, and a hybrid is poorly suited to a metal with partly filled d bands.", "r²SCAN": {"program": "VASP, shifted towards our DFT code", "charge": 0, "energy_eV": 2.85}, "HSE06": {"program": "our DFT code", "charge": 0, "energy_eV": 2.91, "by_charge_with_fermi_level_at_valence_band_top_eV": {"+1": 1.87, "0": 2.91, "−1": 4.5}}, "rev-vdW-DF2": {"program": "VASP, shifted towards our DFT code", "charge": 0, "energy_eV": 3.04}, "agreement": {"on_the_sign": "they agree", "spread_eV": 0.19, "spread_as_percent_of_the_mean_size": 6}}, "explaining_quantities": {"about": "These are for the first supercell, and the charges that came out stable, except those whose energy is only an estimate. Each functional relaxes from the last one's structure, and stops once it's predicted to gain under 8 meV more (16 in r²SCAN, after its first step), so distances may be a few hundredths of an Å off its own minimum, or still the last one's. One k-point can split bonds that should be equal, by as much as 6% for a soft centre in a narrow gap, and so a splitting of that size doesn't show a real distortion. A guest's move off its site may be false too. Orbitals are Kohn–Sham ones at the supercell's one k-point, which misses the band edges, and count from that functional's own valence-band top with no correction for the cell's charge, so they aren't transition levels. The nearest atoms needn't all be bonded.", "host_band_edges_on_r²SCAN's_structure_with_the_mean_potentials_aligned": {"r²SCAN": {"valence_band_top_eV": 0.0, "conduction_band_bottom_eV": 1.89}, "HSE06": {"valence_band_top_eV": -0.26, "conduction_band_bottom_eV": 2.03}}, "host_static_permittivity_in_r²SCAN_principal_values": [10.9, 10.9, 10.9], "r²SCAN": {"moments_and_shares": "within VASP's atomic spheres", "nearest_atoms_of_the_replaced_atom_Å": {"P": [2.36, 2.36, 2.36, 2.36]}, "by_charge": {"+1": {"nearest_atoms_Å": {"P": [2.38, 2.38, 2.39, 2.39]}, "guest_off_its_site_Å": 0.01, "largest_move_of_a_host_atom_Å": 0.05, "the_cell's_moment_μB": 2, "moment_on_the_guest_μB": 1.57, "highest_filled_orbital": {"eV": -0.32, "percent_on_the_guest": 53}, "lowest_empty_orbital": {"eV": 1.11, "percent_on_the_guest": 73}}, "0": {"nearest_atoms_Å": {"P": [2.36, 2.36, 2.37, 2.37]}, "guest_off_its_site_Å": 0.01, "largest_move_of_a_host_atom_Å": 0.02, "the_cell's_moment_μB": 1, "moment_on_the_guest_μB": 0.8, "highest_filled_orbital": {"eV": 0.89, "percent_on_the_guest": 74}, "lowest_empty_orbital": {"eV": 1.35, "percent_on_the_guest": 74}}, "-1": {"nearest_atoms_Å": {"P": [2.34, 2.34, 2.35, 2.35]}, "guest_off_its_site_Å": 0.0, "largest_move_of_a_host_atom_Å": 0.02, "the_cell's_moment_μB": 0, "highest_filled_orbital": {"eV": 1.13, "percent_on_the_guest": 74}, "lowest_empty_orbital": {"eV": 2.02, "percent_on_the_guest": 38}}}}, "HSE06": {"moments_and_shares": "Hirshfeld's and Voronoi's, in our DFT code", "nearest_atoms_of_the_replaced_atom_Å": {"P": [2.36, 2.36, 2.36, 2.36]}, "by_charge": {"+1": {"nearest_atoms_Å": {"P": [2.37, 2.37, 2.37, 2.37]}, "guest_off_its_site_Å": 0.01, "largest_move_of_a_host_atom_Å": 0.04, "the_cell's_moment_μB": 2, "moment_on_the_guest_μB": 1.57, "highest_filled_orbital": {"eV": -0.48, "percent_on_the_guest": 28}, "lowest_empty_orbital": {"eV": 1.63, "percent_on_the_guest": 49}}, "0": {"no_atom_moved_in_this_functional": true, "nearest_atoms_Å": {"P": [2.36, 2.36, 2.37, 2.37]}, "guest_off_its_site_Å": 0.01, "largest_move_of_a_host_atom_Å": 0.02, "the_cell's_moment_μB": 1, "moment_on_the_guest_μB": 0.79, "highest_filled_orbital": {"eV": 0.71, "percent_on_the_guest": 53}, "lowest_empty_orbital": {"eV": 2.0, "percent_on_the_guest": 48}}, "-1": {"nearest_atoms_Å": {"P": [2.34, 2.34, 2.34, 2.34]}, "guest_off_its_site_Å": 0.01, "largest_move_of_a_host_atom_Å": 0.03, "the_cell's_moment_μB": 0, "highest_filled_orbital": {"eV": 1.02, "percent_on_the_guest": 53}, "lowest_empty_orbital": {"eV": 2.47, "percent_on_the_guest": 16}}}}, "DD-RSH-CAM": {"moments_and_shares": "Hirshfeld's and Voronoi's, in our DFT code", "nearest_atoms_of_the_replaced_atom_Å": {"P": [2.35, 2.35, 2.35, 2.35]}, "by_charge": {"+1": {"no_atom_moved_in_this_functional": true, "nearest_atoms_Å": {"P": [2.37, 2.37, 2.38, 2.38]}, "guest_off_its_site_Å": 0.01, "largest_move_of_a_host_atom_Å": 0.05, "the_cell's_moment_μB": 2, "moment_on_the_guest_μB": 1.65, "highest_filled_orbital": {"eV": -0.55, "percent_on_the_guest": 19}, "lowest_empty_orbital": {"eV": 1.89, "percent_on_the_guest": 34}}, "0": {"nearest_atoms_Å": {"P": [2.36, 2.36, 2.36, 2.36]}, "guest_off_its_site_Å": 0.01, "largest_move_of_a_host_atom_Å": 0.02, "the_cell's_moment_μB": 1, "moment_on_the_guest_μB": 0.81, "highest_filled_orbital": {"eV": 0.68, "percent_on_the_guest": 52}, "lowest_empty_orbital": {"eV": 2.18, "percent_on_the_guest": 45}}, "-1": {"nearest_atoms_Å": {"P": [2.34, 2.34, 2.34, 2.34]}, "guest_off_its_site_Å": 0.01, "largest_move_of_a_host_atom_Å": 0.03, "the_cell's_moment_μB": 0, "highest_filled_orbital": {"eV": 0.97, "percent_on_the_guest": 53}, "lowest_empty_orbital": {"eV": 2.62, "percent_on_the_guest": 14}}}}}, "structure": {"host": {"relaxed_in": "r²SCAN", "relaxed_by": "our DFT code", "cell": {"a": 5.459}, "sites": [["Ga", "3c", 0, 0.5, 0.5], ["Al", "1a", 0, 0, 0], ["P", "4e", 0.25, 0.25, 0.25]], "starting_structure": "an ordered model of a disordered alloy, made by putting other elements into a structure from the Materials Project or the Crystallography Open Database and relaxing it with the learned potential PET-OMat"}, "defect_in_r²SCAN": {"supercell_vectors_Å": [[-5.459, -5.459, 5.459], [-5.459, 5.459, 5.459], [-5.459, 0.0, -10.919]], "the_16_nearest_atoms_from_the_guest_by_charge_Å": {"+1": [["P", 1.38, 1.38, 1.37], ["P", -1.37, 1.38, -1.38], ["P", 1.37, -1.38, -1.38], ["P", -1.37, -1.39, 1.37], ["Ga", -2.74, 0.02, 2.74], ["Ga", -0.02, 2.75, 2.75], ["Ga", 0.04, -2.75, 2.74], ["Ga", -2.74, -2.76, -0.04], ["Ga", 2.75, -0.04, 2.74], ["Ga", -2.75, 2.75, 0.02], ["Ga", -2.74, -0.04, -2.75], ["Ga", -0.03, -2.75, -2.75], ["Ga", 2.75, -2.76, 0.03], ["Ga", 0.03, 2.75, -2.76], ["Ga", 2.75, 0.02, -2.75], ["Ga", 2.76, 2.75, -0.03]], "0": [["P", 1.37, 1.37, 1.36], ["P", -1.36, 1.37, -1.37], ["P", 1.36, -1.38, -1.36], ["P", -1.36, -1.38, 1.36], ["Ga", -2.73, 0.01, 2.73], ["Ga", 2.74, -0.02, 2.73], ["Ga", -2.73, -0.02, -2.74], ["Ga", 2.73, 0.01, -2.74], ["Ga", 0.0, 2.74, 2.73], ["Ga", -2.74, 2.74, 0.0], ["Ga", 0.01, -2.75, 2.73], ["Ga", 0.01, 2.74, -2.74], ["Ga", -2.73, -2.75, -0.01], ["Ga", 0.0, -2.75, -2.74], ["Ga", 2.75, 2.74, -0.01], ["Ga", 2.74, -2.75, 0.0]], "-1": [["P", 1.35, 1.35, 1.35], ["P", -1.35, 1.35, -1.36], ["P", 1.35, -1.36, -1.36], ["P", -1.36, -1.36, 1.35], ["Ga", -2.73, -0.01, 2.72], ["Ga", 0.01, 2.73, 2.72], ["Ga", -2.72, 2.73, -0.01], ["Ga", 2.73, 0.01, 2.72], ["Ga", 2.73, 2.73, 0.0], ["Ga", -0.01, -2.73, 2.73], ["Ga", 0.0, 2.73, -2.73], ["Ga", -2.73, 0.01, -2.74], ["Ga", 2.73, -0.01, -2.73], ["Ga", 2.73, -2.73, -0.02], ["Ga", 0.01, -2.73, -2.74], ["Ga", -2.73, -2.74, 0.01]]}}}, "notes": {"on all the methods": ["Charges from +3 to −3 were calculated, in a supercell of 48 atoms whose images lie 9.5 Å apart. There, at one mean-value k-point, away from Γ, VASP relaxed 48 defect structures with PBEsol, and then, with r²SCAN, the best at each charge that the defect held. A relaxation stops, often at its first step in the second functional, once it is predicted to gain under 4 meV more in the first or 8 meV in the second (16 after its first step), and that gain is counted. One that runs out of steps may have up to 50 meV left. The size correction (after Kumagai and Oba) uses a static permittivity of 10.9. Of the structures in PBEsol, 20 began from random distortions, at charges of +2, +1, 0, −1 and −2. Where PBEsol left other forms near the best there, the lowest few were relaxed in r²SCAN too. That stage found no clearly lower state that is counted.", "Only the nearest neighbours are listed, so longer bonds may be left out.", "Every value leaves out spin–orbit coupling, which in r²SCAN narrows the host's gap by 0.02 eV (1%).", "The host was relaxed with its symmetry kept. On a coarser k-mesh that both codes took, VASP's gap with the supercell's PAW files differs from our DFT code's in HSE06 by +0.000 eV (+0.0%), and in DD-RSH-CAM by +0.007 eV (+0.3%).", "DD-RSH-CAM's share of exact exchange comes from the electronic permittivity in r²SCAN, and wasn't made self-consistent. Fitted to the screening in the random-phase approximation on r²SCAN's bands, its inverse range is 1.25 Å⁻¹.", "The search can still miss a lower structure. In 91 settled defects of a random sample, twelve further random starting structures at each charge that they held lowered the least energy at some Fermi level by over 0.1 eV in 11, in r²SCAN's first supercell. The median of those falls was 0.4 eV (17% of the gap), and the largest 1.9 eV. Counting unstable charges too, 27 of 424 states fell by over 0.1 eV. This record's values include no such further random structures.", "To scale any error here, 0.1 eV is 4.4% of this crystal's gap in HSE06. The tests and other runs of ours that the methods' notes cite mostly used earlier builds of the programs."], "on r²SCAN": ["Aligned by the mean electrostatic potential, HSE06's valence-band top lies 0.26 eV below r²SCAN's, and its conduction-band bottom 0.14 eV above r²SCAN's, whose gap is 1.89 eV with the supercell's settings. Unless it is said below, a deep level stays put while those edges move, so its depth changes by that edge's shift.", "With r²SCAN, VASP also relaxed the states that are stable or nearly so in a larger supercell, of 96 atoms whose images lie 13.4 Å apart, and corrected them likewise. That changed their energies by −0.09 eV at +1, −0.08 eV at 0, −0.14 eV at −1 and −0.11 eV at −2. The results include those changes, while the structures and the relaxation that follows a capture are the first cell's. Any other charge takes the change of the nearest one that was repeated. Counting from the valence-band top, the first cell alone gave (+1/0) at 1.09 eV; (0/−1) at 1.61 eV.", "At a charge of +1, with two unpaired electrons and 81% of the atoms' spin on one Mo, it has 4 P at 2.38 Å, where Al had 4 P at 2.36 Å. At a charge of 0, with one unpaired electron and 81% of the atoms' spin on one Mo, it has 4 P at 2.37 Å, where Al had 4 P at 2.36 Å. At a charge of −1, it has 4 P at 2.35 Å, where Al had 4 P at 2.36 Å.", "These energies put the crystal 3 meV per atom above its competing phases of other formulas, which is within the functional's error, so it is taken as level with them, which narrows the chemical potentials' range or fixes them.", "At a charge of +1 the defect can capture an electron from the conduction-band bottom, which frees 1.19 eV. The atoms then move, by 0.9 amu^½ Å in mass-weighted distance, and give 0.11 eV to phonons, so the emission peaks at 1.08 eV. Of that relaxation, 0.04 eV is the correction for the cell's size, mostly for the ions' polarisation beyond it. The motion and its forces are only those within the cell. They relax too little within the cell for the phonons' energy to be told from noise, but by a classical estimate the band is 0.18 eV wide at half its height at 300 K. As it came, that energy is 31 meV, for a Huang–Rhys factor of 3.5, which is only for information. The two states' parabolas cross 2.7 eV up, which is the classical barrier to capture without light. Any error in HSE06's gap passes into these energies. This isn't the light of a transition within Mo's own d or f shells, which wasn't calculated. With so little relaxation the barrier can't be told from noise either. In our tests of an earlier version of this method in GaN, emission peaks were 0.15 to 0.9 eV too low, or 4 to 26% of its gap.", "Where Mo has a partly filled d or f shell, its levels are less sure, since r²SCAN misplaces such a shell.", "The chemical potentials rest on energies at 0 K in r²SCAN, by our DFT code, of the elements, the host and any competing phases, each relaxed within its symmetry and searched for lower magnetic states in small cells. Those phases were picked from lists of known and predicted crystals by earlier calculations and learned potentials' estimates, so one may have been missed. Unmeasured cells that seem to be only the host with a little of the guest weren't counted.", "The formation energy depends only on the difference between the two chemical potentials, and other pairs may give the same."], "on HSE06": ["Our DFT code then relaxed the perfect cell and eleven of the defect's structures in HSE06, on the same lattice. The perfect cell's atoms hardly moved. The valence-band top and the gap of 2.29 eV are HSE06's by our DFT code for the crystal's own cell, whose atoms were relaxed likewise, but on a k-mesh and with its symmetry kept. That hardly changed the gap.", "At each structure's end our DFT code searched for a lower electronic state, with the net spin free. The atoms were held in that search, so it can miss a state that is lower only once they have moved. For the states that count it found none more than 0.03 eV lower.", "At a charge of −2 the defect was also relaxed from the structure and spin that it has in DD-RSH-CAM, which gave no clearly lower state that it holds tightly.", "With r²SCAN, VASP also relaxed the states that are stable or nearly so in a larger supercell, of 96 atoms whose images lie 13.4 Å apart, and corrected them likewise. That changed their energies by −0.09 eV at +1, −0.08 eV at 0, −0.14 eV at −1 and −0.11 eV at −2. HSE06 wasn't run in that cell, and its energies at those charges are given the same changes. Any other charge takes the change of the nearest one that was repeated.", "As the Fermi level rises through the gap, the defect's charge goes from +1 to 0, then −1. (+1/0) lies 1.04 eV above the valence-band top and 1.25 eV below the conduction-band bottom. (0/−1) lies 1.59 eV above the valence-band top and 0.70 eV below the conduction-band bottom.", "Counting from the valence-band top, the study from r²SCAN's energies, in the same gap, has (+1/0) at 1.10 eV; (0/−1) at 1.55 eV.", "At a charge of +1, with two unpaired electrons and 78% of the atoms' spin on one Mo, it has 4 P at 2.37 Å, where Al had 4 P at 2.36 Å. At a charge of 0, with one unpaired electron and 79% of the atoms' spin on one Mo, it has 4 P at 2.37 Å, where Al had 4 P at 2.36 Å. At a charge of −1, it has 4 P at 2.34 Å, where Al had 4 P at 2.36 Å.", "The defect's own relaxation in HSE06 gained 0.02 eV at +3, 0.01 eV at +2, 0.00 eV at +1, 0.00 eV at 0, 0.01 eV at −1, 0.00 eV at −2 and 0.01 eV at −3.", "At a charge of +1 the defect can capture an electron from the conduction-band bottom, which frees 1.25 eV. The atoms then move, by 0.7 amu^½ Å in mass-weighted distance, and give 0.09 eV to phonons, so the emission peaks at 1.16 eV. Of that relaxation, 0.04 eV is the correction for the cell's size, mostly for the ions' polarisation beyond it. The motion and its forces are only those within the cell. They relax too little within the cell for the phonons' energy to be told from noise, but by a classical estimate the band is 0.16 eV wide at half its height at 300 K. As it came, that energy is 30 meV, for a Huang–Rhys factor of 2.9, which is only for information. The two states' parabolas cross 3.8 eV up, which is the classical barrier to capture without light. Any error in HSE06's gap passes into these energies. This isn't the light of a transition within Mo's own d or f shells, which wasn't calculated. With so little relaxation the barrier can't be told from noise either. This hybrid's light, as it's calculated here, wasn't checked against measurement.", "Where Mo has a partly filled d or f shell, its levels are less sure, since its starting structures and spins come from semilocal functionals, and a hybrid too can misplace such a shell."], "on DD-RSH-CAM": ["Our DFT code then relaxed the perfect cell and ten of the defect's structures in DD-RSH-CAM, on the same lattice. The perfect cell's atoms moved by up to 0.01 Å, which gained 0.01 eV, and the defect's structures were given the same moves beforehand. The valence-band top and the gap of 2.38 eV are DD-RSH-CAM's by our DFT code for the crystal's own cell, whose atoms were relaxed likewise, but on a k-mesh and with its symmetry kept. That widened the gap by 0.01 eV. DD-RSH-CAM's share of exact exchange falls from 100% at short range to 11% at long range, which is the inverse of the crystal's electronic permittivity, and is half way between at 0.4 Å.", "At each structure's end our DFT code searched for a lower electronic state, with the net spin free. The atoms were held in that search, so it can miss a state that is lower only once they have moved. At a charge of −2 the state that counts is that search's, with five unpaired electrons, and lies 0.29 eV below the state with three unpaired electrons from which the search began, which is part of its gain on relaxing.", "With r²SCAN, VASP also relaxed the states that are stable or nearly so in a larger supercell, of 96 atoms whose images lie 13.4 Å apart, and corrected them likewise. That changed their energies by −0.09 eV at +1, −0.08 eV at 0, −0.14 eV at −1 and −0.11 eV at −2. DD-RSH-CAM wasn't run in that cell, and its energies at those charges are given the same changes. Any other charge takes the change of the nearest one that was repeated.", "As the Fermi level rises through the gap, the defect's charge goes from +1 to 0, then −1. (+1/0) lies 1.18 eV above the valence-band top and 1.19 eV below the conduction-band bottom. (0/−1) lies 1.70 eV above the valence-band top and 0.68 eV below the conduction-band bottom.", "Counting from the valence-band top, the study from r²SCAN's energies, in HSE06's gap of 2.3 eV, has (+1/0) at 1.10 eV; (0/−1) at 1.55 eV. That puts (+1/0) 1.19 eV and (0/−1) 0.74 eV below HSE06's conduction-band bottom.", "At a charge of +1, with two unpaired electrons and 82% of the atoms' spin on one Mo, it has 4 P at 2.37 Å, where Al had 4 P at 2.35 Å. At a charge of 0, with one unpaired electron and 81% of the atoms' spin on one Mo, it has 4 P at 2.36 Å, where Al had 4 P at 2.35 Å. At a charge of −1, it has 4 P at 2.34 Å, where Al had 4 P at 2.35 Å.", "The defect's own relaxation in DD-RSH-CAM gained 0.02 eV at +3, 0.01 eV at +2, 0.00 eV at +1, 0.00 eV at 0, 0.01 eV at −1, 0.30 eV at −2 and 0.01 eV at −3.", "At a charge of +1 the defect can capture an electron from the conduction-band bottom, which frees 1.19 eV. The atoms then move, by 1.1 amu^½ Å in mass-weighted distance, and give 0.11 eV to phonons, so the emission peaks at 1.08 eV. Of that relaxation, 0.04 eV is the correction for the cell's size, mostly for the ions' polarisation beyond it. The motion and its forces are only those within the cell. They relax too little within the cell for the phonons' energy to be told from noise, but by a classical estimate the band is 0.18 eV wide at half its height at 300 K. As it came, that energy is 29 meV, for a Huang–Rhys factor of 3.8, which is only for information. The two states' parabolas cross 2.7 eV up, which is the classical barrier to capture without light. Any error in DD-RSH-CAM's gap passes into these energies. This isn't the light of a transition within Mo's own d or f shells, which wasn't calculated. With so little relaxation the barrier can't be told from noise either. This hybrid's light, as it's calculated here, wasn't checked against measurement.", "Where Mo has a partly filled d or f shell, its levels are less sure, since its starting structures and spins come from semilocal functionals, and a hybrid too can misplace such a shell."]}, "run_times": ["HSE06 single point, with a search for lower states, in our DFT code, 2 runs (48 atoms): 96 to 159 s each on 8 vCPUs (AMD EPYC).", "HSE06 relaxation, with a search for lower states, in our DFT code, 12 runs (48 atoms): 35 to 808 s each on 8 vCPUs (AMD EPYC, Intel Xeon).", "HSE06 band edges of the host in our DFT code (8 atoms): 6 s on 16 vCPUs (AMD EPYC).", "HSE06 relaxation of the host's own cell in our DFT code (8 atoms): 9 s on 8 vCPUs (AMD EPYC).", "HSE06 band edges of the host in our DFT code (8 atoms): 7 s on 8 vCPUs (AMD EPYC).", "DD-RSH-CAM single point, with a search for lower states, in our DFT code, 2 runs (48 atoms): 88 to 334 s each on 8 vCPUs (AMD EPYC, Intel Xeon).", "DD-RSH-CAM relaxation, with a search for lower states, in our DFT code, 11 runs (48 atoms): 55 to 1,819 s each on 8 vCPUs (AMD EPYC, Intel Xeon).", "DD-RSH-CAM band edges of the host in our DFT code (8 atoms): 7 s on 16 vCPUs (AMD EPYC).", "DD-RSH-CAM relaxation of the host's own cell in our DFT code (8 atoms): 35 s on 8 vCPUs (Intel Xeon).", "DD-RSH-CAM band edges of the host in our DFT code (8 atoms): 15 s on 8 vCPUs (AMD EPYC).", "HSE06 single point of a reference in our DFT code, 2 runs (1 atoms): 11 s each on 8 vCPUs (AMD EPYC).", "r²SCAN single point, with a search for lower states, in our DFT code, 4 runs (48 atoms): 29 to 73 s each on 8 vCPUs (AMD EPYC).", "r²SCAN single point of a reference in our DFT code, 2 runs (1 atoms): 3 to 4 s each on 8 vCPUs (AMD EPYC).", "G₀W₀ of the host in our DFT code (8 atoms): 7 s on 16 vCPUs (AMD EPYC).", "G₀W₀ of a doped supercell in our DFT code (48 atoms): 42 s on 16 vCPUs (AMD EPYC)."]}